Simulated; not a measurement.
{"formula": "CaLaPd4Ge2", "space_group": "P-6m2", "property": "optical response and colour of a metal", "method": {"name": "r²SCAN", "program": "dft", "known_error": "In our tests on 21 metals, its reflectance near 633 nm missed the measured one by 4 percentage points in the median, but by 19 to 28 in copper, TiN and AuAl₂, and in an earlier test by 38 in VN."}, "notes": ["The spectrum is that of independent particles, without local fields or spin–orbit coupling. The free electrons' damping isn't calculated, but taken as 0.1 eV. The transitions between bands are smeared by 0.1 eV, and their lifetimes, which would smooth peaks and dips, are left out.", "A reflectance is a flat surface's at normal incidence, and the colour is that of its mirror reflection in daylight. They and ε are means over polarisations. The film is free-standing and has that mean ε, and the sunlight is AM1.5G. The sphere is far smaller than the wavelength, and a value for a range is a mean over photon energy. The dip is the lowest clear local minimum from 390 to 750 nm, and its place is only rough.", "r²SCAN misplaces the f levels of La, so the transitions from or to them are unreliable.", "The lowest plasmon is taken as the first energy at which ε₁ rises through zero with an ε₂ under 2, or under 5 if that zero is sharp. The strongest peak of energy loss can lie far higher. Over 8 eV ε₁ often grazes zero, so the plasmon can be many eV wide, and another zero could have counted. Its energy hasn't been tested against measurement."], "values": {"unscreened_plasma_energy_of_free_electrons_eV": 5.5, "least_unscreened_plasma_energy_over_polarisations_eV": 2.35, "polarisation_of_plasmon_and_onset": "across c", "lowest_plasmon_eV": 11.99, "interband_onset_eV": null, "reflectance_percent": {"450 nm": 34, "550 nm": 36, "633 nm": 50, "650 nm": 54}, "permittivity_at_633_nm": {"ε1": -2.5, "ε2": 6.4}, "dip_in_reflectance": {"wavelength_nm": 410, "reflectance_percent": 33}, "interband_ε2": {"0.5 eV": 31, "0.75 eV": 25, "1 eV": 20, "1.25 eV": 10, "1.5 eV": 7.4, "2 eV": 6.1, "3 eV": 7.1, "5 eV": 6.4}, "plasmonic_quality_−ε1/ε2_at_633_nm": 0.39, "colour_CIELAB": {"L*": 68, "a*": 7, "b*": 4, "C*": 8}, "sunlight_absorbed_by_an_opaque_piece_percent": 40, "daylight_through_a_10_nm_film_percent": 50, "width_of_hyperbolic_range_eV": 0.0, "absorption_of_a_small_sphere_in_water_um2_per_um3": {"400 to 700 nm": 27, "700 to 1350 nm": 6.5}, "mean_interband_ε2_from_800_to_2500_nm": 18}, "structure": {"cell": {"a": 4.372, "c": 9.717}, "sites": [["Ca", "1a", 0, 0, 0], ["La", "1d", "1/3", "2/3", 0.5], ["Pd", "2g", 0, 0, 0.3066], ["Pd", "2h", "1/3", "2/3", 0.1845], ["Ge", "2i", "2/3", "1/3", 0.2451]], "relaxed_in": "r²SCAN", "starting_structure": "a calculated one from the Open Quantum Materials Database"}, "ground_state": {"method": "r²SCAN", "program": "dft", "energy_above_hull_meV_per_atom": 94, "magnetic_order": "none"}, "notes_on_the_results": {"notes": ["The free electrons' plasma energy is 5.50 eV (6.5 across c and 2.4 along c). The plasmon is given for light polarised across c, where the crystal conducts best. That polarisation's ε₁ first rises through zero at 2.21 eV, but with an ε₂ of 6.7 that is too damped to count as a plasmon. The lowest zero that is sharp, or has little loss, is the plasmon at 11.99 eV. By axis, the lowest plasmons are: none under 8 eV (a zero at 2.21 eV is too damped) across c and 6.72 eV (a zero at 0.49 eV is too damped) along c.", "Up to 8 eV, the mean ε₂ of the transitions between bands has a local peak of 9.4 at 4.1 eV. For light polarised across c, the ε₂ of the transitions between bands is already over 1 at 0.3 eV, the lowest energy that is looked at, so no onset is given. A clear window, in which it stays under 1 just above the plasmon, is looked for only where the plasmon lies under 5 eV.", "At 633 nm, by axis, ε is −4.1 + 5.0i across c and 0.67 + 9.3i along c. Depending on the polarisation, it reflects 55% across c and 40% along c, a contrast of 15 points.", "Between 0.5 and 5 eV, a small sphere of it in water absorbs with its most prominent peak at 1.99 eV, where its cross-section for each volume is 34 μm² per μm³ and ε is −3.5 + 5.1i for the polarisation that absorbs most. By 5 eV that cross-section has risen further, to 68. The sphere's plasmon needs ε₁ near −3.5 and a small ε₂.", "From 5.06 eV to 6.42 eV, ε₁ is negative for one polarisation and positive for another, and that is the widest of several such stretches. But to count as hyperbolic it has to be larger in size than ε₂ in both, and no such range is 0.05 eV wide. Within that stretch it comes nearest at 5.68 eV, where ε is −1.3 + 6.7i across c and 1.3 + 6.4i along c."]}, "run_times": {"this_property": ["r²SCAN single point with independent-particle optics (8 atoms, 500 k-points, 146 bands, k·p interpolation between the k-points): 4.5 min on 4 vCPUs (Intel Xeon)."]}}